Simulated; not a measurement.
{"material": "ZrO2 with Sc on 6.25% of the cation sites and H on 3.12% of the anion sites, stress-free", "series": ["ZrO2 with 2 Sc on cation sites and 2 X on anion sites, in a cell of 32 formula units, stress-free: the element X changes", "Fluorite oxides with 2 Sc on cation sites and 2 H on anion sites, in a cell of 32 formula units, stress-free: the host changes", "ZrO2 with 2 X on cation sites and 2 H on anion sites, in a cell of 32 formula units, stress-free: the element X changes", "ZrO2 with n Sc on cation sites and n H on anion sites, in a cell of 32 formula units, stress-free: the number n changes"], "method": "Plane-wave PAW DFT in our DFT code, with static nuclei, in a neutral periodic cell of 32 formula units, Zr30Sc2O62H2. Structures were searched with the learned potential PET-MAD, which also proposed the steps, and relaxed on r²SCAN+rVV10's forces at the k-point (¼, ¼, ¼). Values in r²SCAN, PBEsol and LDA are each relaxed again in that functional, on its own lattice, and HSE06's are single points on the r²SCAN+rVV10 structures. Energies, gaps and charges are taken on four k-points that include Γ, after a search for lower electronic states, which also tries spin in the main method, and in the others if the gap is narrow. A gap is between the last filled and the first empty level there, a defect's included. The smooth cutoff is centred at 570 eV, or 510 eV in HSE06. The cell's edges are free and its angles held, but for the monoclinic phase's own. The polar phase's long axis is a, its polar and spacer layers alternate along b, and its polar axis is c. Space groups are those of the pure oxides. Each phase was tested for a plateau by relaxing its atoms further, towards 0.001 eV/Å, and then its cell if they moved, and any fall of over 0.5 meV per formula unit was kept. The cations are in one fixed quasi-random arrangement. Coordinations are Hoppe's effective ones, with their weighted bond lengths. PET-MAD tried each compensating vacancy or guest anion on each site in turn, separately in each stress-free phase. The search for the tetragonal phase leans against forms in which Hf and Zr lose their eighth bond, and of two searches for a sevenfold phase, one that keeps it whole is preferred to one that half collapses. Two cells' levels are lined up by the mean electrostatic potential at their O atoms. There is no vibrational, surface or interface energy.", "known_errors": ["The checks against measurements give mean differences, for r²SCAN+rVV10 unless another method is named. Our marks were set beforehand. A value's is in brackets, and changes between compositions or stresses have to be within 50% of their size, with 80% going the right way.", "The polar phase's lattice constants, against measured ones of HfO2 with Ce, Y or Zr and of ZrO2: 0.6% off on 16 values (mark 1%). This met our marks.", "The HSE06 gap, against a film of Hf0.5Zr0.5O2: 6% too high on 1 value (mark 10%). This met our marks.", "The tetragonal phase's energy over the monoclinic's at 0 K, against the heats of that change in hot HfO2 and ZrO2: 28% too high on 2 values (mark 30%); the change is 98% off. This missed our marks.", "Whether the dopants with which one lab found a high remanent polarisation (Y, La, Sr, Ba, Nd, Sm and Er) favour polar over monoclinic HfO2, at 6.25%, more than those with a low one (Al, Ga, In, Mg, Co and Ni): 42 of 42 pairs go the right way. This met our marks. The order within either group wasn't tested.", "Which way HfO2's phases move with more Y, Sr, Ba, Mg or Ce, against experiment: 5 of 6 go the right way. This met our marks. The wrong one is Mg's.", "Other dopants weren't checked, nor the effects of vacancies or strain.", "VASP's r²SCAN+rVV10 differs by 6% on 23 energies (of 36 meV per formula unit on average).", "In undoped crystals, on 33 energies (of 47 meV per formula unit on average), the differences from the RPA are 6% for r²SCAN+rVV10, 33% for r²SCAN, 13% for PBEsol, 35% for LDA and 50% for HSE06.", "A doped cell's stress-free phases are searched twice, the second time harder. So a lower form may remain.", "Another quasi-random arrangement of the dopants changed 84 energies between phases by 24% on average, and 28 meV per formula unit at most."], "energy_over_the_polar_phase_meV_per_formula_unit": {"monoclinic (P2₁/c)": {"r²SCAN+rVV10": -39.2, "r²SCAN": -55.3, "PBEsol": -56.8, "LDA": -44.2, "HSE06": -68.4, "methods_agree_on_the_sign": "yes"}, "antipolar orthorhombic (Pbca)": {"r²SCAN+rVV10": -12.1, "r²SCAN": -8.4, "PBEsol": -9.5, "LDA": -11.5, "HSE06": -5.9, "methods_agree_on_the_sign": "yes"}, "tetragonal (P4₂/nmc)": {"r²SCAN+rVV10": 23.3, "r²SCAN": 27.5, "PBEsol": 22.1, "LDA": 5.9, "HSE06": 28.6, "methods_agree_on_the_sign": "yes"}}, "lowest_of_these": {"r²SCAN+rVV10": "monoclinic", "r²SCAN": "monoclinic", "PBEsol": "monoclinic", "LDA": "monoclinic", "HSE06": "monoclinic"}, "r²SCAN+rVV10_over_the_polar_phase_in_two_other_quasi_random_arrangements_searched_once_meV_per_formula_unit": [{"monoclinic": -39.1, "antipolar": -10.0, "tetragonal": 21.6}, {"monoclinic": -39.2, "antipolar": -11.2, "tetragonal": 22.9}], "changes": {"from": "ZrO2, stress-free", "the monoclinic (P2₁/c) phase's energy over the polar phase's, in meV per formula unit": {"r²SCAN+rVV10": -5.0, "r²SCAN": -4.9, "PBEsol": -4.1, "LDA": -4.7, "HSE06": -5.7, "methods_agree_on_the_sign": "yes"}, "the antipolar orthorhombic (Pbca) phase's energy over the polar phase's, in meV per formula unit": {"r²SCAN+rVV10": 1.7, "r²SCAN": 1.6, "PBEsol": 1.7, "LDA": 1.7, "HSE06": 1.5, "methods_agree_on_the_sign": "too close to tell"}, "the tetragonal (P4₂/nmc) phase's energy over the polar phase's, in meV per formula unit": {"r²SCAN+rVV10": -3.5, "r²SCAN": -2.9, "PBEsol": -3.9, "LDA": -4.2, "HSE06": -3.1, "methods_agree_on_the_sign": "yes"}, "the polar phase's gap, in eV": {"r²SCAN+rVV10": -0.07, "r²SCAN": -0.06, "PBEsol": -0.06, "LDA": -0.1, "HSE06": -0.12, "methods_agree_on_the_sign": "yes"}, "the polar phase's last filled and first empty levels, in eV": {"HSE06": [0.05, -0.07]}}, "phases": {"polar orthorhombic (Pca2₁)": {"search": "PET-MAD relaxed 171 starts, of which 171 kept this phase, and r²SCAN+rVV10 refined 14.", "r²SCAN+rVV10": {"a_b_c_A": [5.259, 5.056, 5.085], "volume_per_cation_site_A3": 33.81, "by_element": {"Sc": {"coordination": 6.9, "bond_A": 2.154, "bader_charge_e": 2.11}, "Zr": {"coordination": 6.7, "bond_A": 2.144, "bader_charge_e": 2.68}, "O": {"coordination": 3.4, "bond_A": 2.142, "bader_charge_e": -1.35}, "H": {"coordination": 3.0, "bond_A": 2.194, "bader_charge_e": -0.65}}, "mean_anion_shifts_from_fluorite_A": {"tetragonal_along_a": 0.353, "polar_along_c": 0.282, "antipolar_along_c": 0.278}, "rms_shift_from_the_pure_phase_A": 0.04}, "r²SCAN": {"a_b_c_A": [5.275, 5.067, 5.1]}, "PBEsol": {"a_b_c_A": [5.245, 5.046, 5.073]}, "LDA": {"a_b_c_A": [5.201, 5.012, 5.033]}, "gap_eV": {"r²SCAN+rVV10": 4.33, "r²SCAN": 4.34, "PBEsol": 3.81, "LDA": 3.8, "HSE06": 5.4}, "lowest_sites_found": [{"what": "H", "bonded_sites": ["Sc", "Zr", "Zr"], "nearest_dopant_A": 2.0}, {"what": "H", "bonded_sites": ["Sc", "Zr", "Zr"], "nearest_dopant_A": 2.0}]}, "monoclinic (P2₁/c)": {"search": "PET-MAD relaxed 171 starts, of which 171 kept this phase, and r²SCAN+rVV10 refined 15.", "r²SCAN+rVV10": {"a_b_c_A": [5.303, 5.137, 5.208], "angles_deg": [90.0, 90.0, 99.4], "volume_per_cation_site_A3": 34.99, "by_element": {"Sc": {"coordination": 6.8, "bond_A": 2.149, "bader_charge_e": 2.11}, "Zr": {"coordination": 6.7, "bond_A": 2.138, "bader_charge_e": 2.68}, "O": {"coordination": 3.5, "bond_A": 2.14, "bader_charge_e": -1.34}, "H": {"coordination": 3.0, "bond_A": 2.147, "bader_charge_e": -0.63}}}, "r²SCAN": {"a_b_c_A": [5.33, 5.156, 5.207], "angles_deg": [90.0, 90.0, 99.6]}, "PBEsol": {"a_b_c_A": [5.296, 5.131, 5.193], "angles_deg": [90.0, 90.0, 99.8]}, "LDA": {"a_b_c_A": [5.246, 5.091, 5.161], "angles_deg": [90.0, 90.0, 99.7]}, "gap_eV": {"r²SCAN+rVV10": 4.26, "r²SCAN": 4.29, "PBEsol": 3.72, "LDA": 3.72, "HSE06": 5.33}, "last_filled_and_first_empty_levels'_shifts_from_the_polar_phase_eV": {"HSE06": [-0.09, -0.15]}, "lowest_sites_found": [{"what": "H", "bonded_sites": ["Sc", "Zr", "Zr"], "nearest_dopant_A": 2.0}, {"what": "H", "bonded_sites": ["Sc", "Zr", "Zr"], "nearest_dopant_A": 2.0}]}, "antipolar orthorhombic (Pbca)": {"search": "PET-MAD relaxed 171 starts, of which 171 kept this phase, and r²SCAN+rVV10 refined 17.", "r²SCAN+rVV10": {"a_b_c_A": [5.25, 5.028, 5.086], "volume_per_cation_site_A3": 33.56, "by_element": {"Sc": {"coordination": 7.0, "bond_A": 2.157, "bader_charge_e": 2.11}, "Zr": {"coordination": 6.8, "bond_A": 2.147, "bader_charge_e": 2.68}, "O": {"coordination": 3.5, "bond_A": 2.144, "bader_charge_e": -1.35}, "H": {"coordination": 3.0, "bond_A": 2.195, "bader_charge_e": -0.65}}}, "r²SCAN": {"a_b_c_A": [5.259, 5.041, 5.1]}, "PBEsol": {"a_b_c_A": [5.238, 5.018, 5.073]}, "LDA": {"a_b_c_A": [5.2, 4.982, 5.032]}, "gap_eV": {"r²SCAN+rVV10": 4.25, "r²SCAN": 4.24, "PBEsol": 3.69, "LDA": 3.7, "HSE06": 5.3}, "last_filled_and_first_empty_levels'_shifts_from_the_polar_phase_eV": {"HSE06": [-0.08, -0.17]}, "lowest_sites_found": [{"what": "H", "bonded_sites": ["Sc", "Zr", "Zr"], "nearest_dopant_A": 2.0}, {"what": "H", "bonded_sites": ["Sc", "Zr", "Zr"], "nearest_dopant_A": 2.0}]}, "tetragonal (P4₂/nmc)": {"search": "PET-MAD relaxed 171 starts, of which 171 kept this phase, and r²SCAN+rVV10 refined 18.", "r²SCAN+rVV10": {"a_b_c_A": [5.187, 5.076, 5.076], "volume_per_cation_site_A3": 33.41, "by_element": {"Sc": {"coordination": 6.5, "bond_A": 2.138, "bader_charge_e": 2.11}, "Zr": {"coordination": 6.7, "bond_A": 2.154, "bader_charge_e": 2.69}, "O": {"coordination": 3.4, "bond_A": 2.154, "bader_charge_e": -1.35}, "H": {"coordination": 2.5, "bond_A": 2.128, "bader_charge_e": -0.63}}, "rms_shift_from_the_pure_phase_A": 0.07, "share_of_Hf_and_Zr_with_eight_bonds_of_those_that_vacancies_allow": 1}, "r²SCAN": {"a_b_c_A": [5.214, 5.087, 5.087]}, "PBEsol": {"a_b_c_A": [5.163, 5.064, 5.064]}, "LDA": {"a_b_c_A": [5.096, 5.025, 5.025]}, "gap_eV": {"r²SCAN+rVV10": 4.35, "r²SCAN": 4.37, "PBEsol": 3.7, "LDA": 3.59, "HSE06": 5.34}, "last_filled_and_first_empty_levels'_shifts_from_the_polar_phase_eV": {"HSE06": [0.15, 0.09]}, "lowest_sites_found": [{"what": "H", "bonded_sites": ["Sc", "Zr", "Zr", "Zr"], "nearest_dopant_A": 2.1}, {"what": "H", "bonded_sites": ["Sc", "Zr", "Zr", "Zr"], "nearest_dopant_A": 2.1}]}, "non-polar orthorhombic (Pbcn)": {"search": "PET-MAD relaxed 171 starts, of which 170 kept this phase, and r²SCAN+rVV10 refined 16.", "not_found": "In r²SCAN+rVV10 it relaxed to a structure nearer to the tetragonal phase. It ended 0.06 Å rms from the pure tetragonal phase, with 0 atoms over 0.7 Å from its sites, and 3% of the way to the antipolar phase. That end lies at +25.8 meV per formula unit from the polar phase."}}, "r²SCAN+rVV10_structure_of_the_polar_phase": {"cell_A": [[10.519, 0.0, 0.0], [0.0, 10.112, 0.0], [0.0, 0.0, 10.17]], "fractional_positions": {"Sc": "0.0210 0.0167 0.0056; 0.2296 0.5174 0.2543", "Zr": "0.0153 0.0087 0.4986; 0.9858 0.2429 0.2485; 0.9849 0.2401 0.7504; 0.0177 0.5086 0.0032; 0.0173 0.5070 0.4976; 0.9862 0.7429 0.2490; 0.9862 0.7375 0.7445; 0.2332 0.0089 0.2501; 0.2318 0.0065 0.7509; 0.2633 0.2386 0.9937; 0.2644 0.2421 0.5001; 0.2342 0.5078 0.7496; 0.2632 0.7422 0.0002; 0.2661 0.7409 0.4984; 0.5157 0.0087 0.0015; 0.5153 0.0076 0.5008; 0.4897 0.2395 0.2535; 0.4853 0.2403 0.7495; 0.5117 0.5082 0.0000; 0.5140 0.5096 0.4985; 0.4823 0.7401 0.2493; 0.4837 0.7418 0.7497; 0.7378 0.0085 0.2485; 0.7365 0.0090 0.7501; 0.7679 0.2402 0.9990; 0.7661 0.2418 0.5004; 0.7347 0.5082 0.2507; 0.7340 0.5080 0.7514; 0.7600 0.7388 0.0024; 0.7651 0.7412 0.5001", "O": "0.1369 0.1469 0.1258; 0.1159 0.1451 0.3753; 0.1333 0.1425 0.6252; 0.1197 0.1485 0.8748; 0.0724 0.4084 0.1782; 0.1833 0.4092 0.4313; 0.0665 0.4095 0.6803; 0.1859 0.4119 0.9317; 0.1307 0.6495 0.1249; 0.1168 0.6453 0.3755; 0.1334 0.6442 0.6249; 0.1131 0.6440 0.8751; 0.0663 0.9124 0.1834; 0.1841 0.9108 0.4308; 0.0644 0.9090 0.6799; 0.1767 0.9070 0.9279; 0.3850 0.1157 0.1252; 0.3662 0.1072 0.3748; 0.3844 0.1059 0.6255; 0.3665 0.1032 0.8753; 0.4322 0.3407 0.4276; 0.3165 0.3392 0.6820; 0.4323 0.3387 0.9322; 0.3823 0.6061 0.1248; 0.3672 0.6075 0.3756; 0.3832 0.6054 0.6255; 0.3642 0.6071 0.8749; 0.3182 0.8440 0.1778; 0.4334 0.8411 0.4295; 0.3163 0.8399 0.6799; 0.4339 0.8414 0.9302; 0.6362 0.1441 0.1263; 0.6170 0.1432 0.3758; 0.6342 0.1442 0.6258; 0.6164 0.1429 0.8763; 0.5607 0.4099 0.1815; 0.6818 0.4088 0.4290; 0.5659 0.4096 0.6804; 0.6833 0.4106 0.9316; 0.6327 0.6428 0.1259; 0.6163 0.6449 0.3755; 0.6339 0.6434 0.6261; 0.6134 0.6435 0.8764; 0.5675 0.9099 0.1801; 0.6849 0.9100 0.4306; 0.5673 0.9094 0.6804; 0.6880 0.9095 0.9314; 0.8850 0.1089 0.1258; 0.8664 0.1061 0.3757; 0.8837 0.1057 0.6248; 0.8678 0.1055 0.8748; 0.8168 0.3423 0.1796; 0.9324 0.3405 0.4292; 0.8160 0.3401 0.6806; 0.9332 0.3432 0.9286; 0.8829 0.6062 0.1250; 0.8657 0.6059 0.3748; 0.8841 0.6040 0.6246; 0.8649 0.6158 0.8754; 0.8184 0.8409 0.1755; 0.9333 0.8394 0.4314; 0.8176 0.8387 0.6839", "H": "0.3175 0.3409 0.1777; 0.9324 0.8406 0.9278"}}, "run_times": ["one phase's search with PET-MAD, and its r²SCAN+rVV10 relaxations in our DFT code, 20 runs (96 atoms): 499 to 3,267 s each on 8 vCPUs (AMD EPYC, AMD EPYC 9755, Intel Xeon).", "tighter r²SCAN+rVV10 relaxations of the phases in our DFT code, 12 runs (96 atoms): 48 to 97 s each on 8 vCPUs (AMD EPYC 9755).", "r²SCAN+rVV10 single points in our DFT code, with a search for lower electronic states and Bader charges (96 atoms): 1,842 s on 8 vCPUs (AMD EPYC 9755).", "the phases, bands and saddle relaxed again in r²SCAN, in our DFT code, with steps from PET-MAD (96 atoms): 1,492 s on 8 vCPUs (AMD EPYC 9755).", "tighter r²SCAN relaxations of the phases in our DFT code (96 atoms): 197 s on 8 vCPUs (AMD EPYC 9755).", "r²SCAN single points in our DFT code, with a search for lower electronic states (96 atoms): 598 s on 8 vCPUs (AMD EPYC 9755).", "the phases, bands and saddle relaxed again in PBEsol, in our DFT code, with steps from PET-MAD (96 atoms): 1,541 s on 8 vCPUs (AMD EPYC 9755).", "tighter PBEsol relaxations of the phases in our DFT code (96 atoms): 120 s on 8 vCPUs (AMD EPYC 9755).", "PBEsol single points in our DFT code, with a search for lower electronic states (96 atoms): 180 s on 8 vCPUs (AMD EPYC 9755).", "the phases, bands and saddle relaxed again in LDA, in our DFT code, with steps from PET-MAD (96 atoms): 1,675 s on 8 vCPUs (AMD EPYC 9755).", "tighter LDA relaxations of the phases in our DFT code (96 atoms): 117 s on 8 vCPUs (AMD EPYC 9755).", "LDA single points in our DFT code, with a search for lower electronic states (96 atoms): 140 s on 8 vCPUs (AMD EPYC 9755).", "HSE06 single points in our DFT code, with a search for lower electronic states, 2 runs (96 atoms): 53 to 57 s each on one H100.", "r²SCAN+rVV10 single points in our DFT code, with a search for lower electronic states, 3 runs (96 atoms): 187 to 210 s each on 8 vCPUs (AMD EPYC 9755)."]}